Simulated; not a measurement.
{"formula": "Na2CoGeO4", "space_group": "Pc", "property": "infrared spectrum", "method": {"name": "r²SCAN+U (U = 2.3 eV on Co), from the harmonic vibrations at Γ and the Born charges, with those charges from Berry phases, and with the electronic permittivity in HSE06", "program": "dft", "known_error": "In our tests of r²SCAN on 200 measured infrared and Raman lines of 41 crystals, half of the frequencies were within 1.6% and nine in ten within 7%, soft ones worst, but no intensity was compared with a measurement; none of those tests was on a magnet."}, "notes": ["In our tests HSE06's electronic permittivity was 5% below the measured one in MnO, and 7 to 25% below PBEsol+U's in four oxides.", "By symmetry, the optical modes are 22A′ + 23A″, seen in both Raman and infrared spectra.", "Only a few kinds of bond are examined in naming a mode's motion, so it may also stretch others.", "The lines are at their harmonic, transverse frequencies. Stability away from Γ wasn't calculated. Intensities are areas, averaged over directions and for a mole of the formula as it's written. A relative one has the largest as 100. Brackets give the direction of the field that is absorbed. Only the main shares of the kinetic energy are given.", "The remaining notes are on the crystal's structure and ground state.", "In our tests on oxides, the gap in r²SCAN with a U missed measured ones by 0.5 eV on average, and was about as often too wide as too narrow.", "r²SCAN+U can choose the wrong magnetic order, or give one to a crystal that really has none."], "caution": "Some of these results are doubtful; see the notes after them.", "structure": {"cell": {"a": 5.318, "b": 5.614, "c": 8.913, "beta": 126.6}, "sites": [["Na", "2a", 0, 0.1773, 0], ["Na", "2a", 0.2577, 0.3216, 0.7552], ["Co", "2a", 0.7618, 0.3154, 0.2482], ["Ge", "2a", 0.5208, 0.1834, 0.5024], ["O", "2a", 0.1774, 0.2947, 0.2971], ["O", "2a", 0.4613, 0.1194, 0.0269], ["O", "2a", 0.6357, 0.3431, 0.7049], ["O", "2a", 0.825, 0.2059, 0.4776]], "relaxed_in": "r²SCAN+U (U = 2.3 eV on Co)", "starting_structure": "a measured one from the Crystallography Open Database"}, "values": {"infrared_active_lines": 45, "strongest_line_cm-1": 701, "its_intensity_km_per_mol": 556, "total_intensity_km_per_mol": 3505, "highest_polar_longitudinal_frequency_cm-1": 796, "lines": [{"frequency_cm-1": 101, "symmetry": "A″ (∥ b)", "relative_intensity": 0, "raman_active": true, "kinetic_energy": "O 33%, Ge 28%, Co 21%"}, {"frequency_cm-1": 101, "symmetry": "A′ (⊥ b)", "relative_intensity": 0, "raman_active": true, "kinetic_energy": "Co 31%, O 26%, Na 24%"}, {"frequency_cm-1": 109, "symmetry": "A″ (∥ b)", "relative_intensity": 0, "raman_active": true, "kinetic_energy": "O 32%, Co 29%, Na 24%"}, {"frequency_cm-1": 132, "symmetry": "A″ (∥ b)", "relative_intensity": 0, "raman_active": true, "kinetic_energy": "Ge 34%, Co 27%, O 24%"}, {"frequency_cm-1": 139, "symmetry": "A′ (⊥ b)", "relative_intensity": 0, "raman_active": true, "kinetic_energy": "Na 39%, O 31%, Ge 26%"}, {"frequency_cm-1": 157, "symmetry": "A″ (∥ b)", "relative_intensity": 0, "raman_active": true, "kinetic_energy": "Na 69%, O 16%"}, {"frequency_cm-1": 157, "symmetry": "A′ (⊥ b)", "relative_intensity": 0, "raman_active": true, "kinetic_energy": "Na 37%, Co 29%, O 29%"}, {"frequency_cm-1": 165, "symmetry": "A″ (∥ b)", "relative_intensity": 0, "raman_active": true, "kinetic_energy": "Na 54%, Co 30%"}, {"frequency_cm-1": 182, "symmetry": "A″ (∥ b)", "relative_intensity": 0, "raman_active": true, "kinetic_energy": "O 40%, Na 37%, Co 22%"}, {"frequency_cm-1": 185, "symmetry": "A′ (⊥ b)", "relative_intensity": 0, "raman_active": true, "kinetic_energy": "Na 44%, Co 33%, O 19%"}, {"frequency_cm-1": 193, "symmetry": "A′ (⊥ b)", "relative_intensity": 6, "raman_active": true, "kinetic_energy": "Na 75%"}, {"frequency_cm-1": 200, "symmetry": "A″ (∥ b)", "relative_intensity": 0, "raman_active": true, "kinetic_energy": "Na 62%, Co 21%, O 16%"}, {"frequency_cm-1": 205, "symmetry": "A′ (⊥ b)", "relative_intensity": 1, "raman_active": true, "kinetic_energy": "Na 85%"}, {"frequency_cm-1": 211, "symmetry": "A″ (∥ b)", "relative_intensity": 6, "raman_active": true, "kinetic_energy": "Na 65%"}, {"frequency_cm-1": 218, "symmetry": "A′ (⊥ b)", "relative_intensity": 4, "raman_active": true, "kinetic_energy": "Na 41%, Co 25%, O 18%"}, {"frequency_cm-1": 229, "symmetry": "A″ (∥ b)", "relative_intensity": 0, "raman_active": true, "kinetic_energy": "Na 34%, O 32%, Ge 26%"}, {"frequency_cm-1": 241, "symmetry": "A′ (⊥ b)", "relative_intensity": 7, "raman_active": true, "kinetic_energy": "Na 37%, O 35%, Ge 17%"}, {"frequency_cm-1": 246, "symmetry": "A′ (⊥ b)", "relative_intensity": 21, "raman_active": true, "kinetic_energy": "Na 54%, O 20%, Co 16%"}, {"frequency_cm-1": 250, "symmetry": "A′ (⊥ b)", "relative_intensity": 12, "raman_active": true, "kinetic_energy": "Na 45%, Co 22%, O 21%"}, {"frequency_cm-1": 253, "symmetry": "A″ (∥ b)", "relative_intensity": 5, "raman_active": true, "kinetic_energy": "Na 61%, O 17%"}, {"frequency_cm-1": 271, "symmetry": "A″ (∥ b)", "relative_intensity": 11, "raman_active": true, "kinetic_energy": "Na 44%, O 20%, Co 19%"}, {"frequency_cm-1": 278, "symmetry": "A″ (∥ b)", "relative_intensity": 5, "raman_active": true, "kinetic_energy": "Na 50%, O 29%"}, {"frequency_cm-1": 288, "symmetry": "A′ (⊥ b)", "relative_intensity": 2, "raman_active": true, "kinetic_energy": "Na 40%, O 38%"}, {"frequency_cm-1": 301, "symmetry": "A″ (∥ b)", "relative_intensity": 0, "raman_active": true, "kinetic_energy": "O 55%, Na 26%"}, {"frequency_cm-1": 303, "symmetry": "A′ (⊥ b)", "relative_intensity": 11, "raman_active": true, "kinetic_energy": "O 55%, Na 19%, Ge 17%"}, {"frequency_cm-1": 313, "symmetry": "A′ (⊥ b)", "relative_intensity": 3, "raman_active": true, "kinetic_energy": "O 82%"}, {"frequency_cm-1": 332, "symmetry": "A″ (∥ b)", "relative_intensity": 3, "raman_active": true, "kinetic_energy": "O 82%"}, {"frequency_cm-1": 352, "symmetry": "A″ (∥ b)", "relative_intensity": 39, "raman_active": true, "kinetic_energy": "O 71%, Ge 20%"}, {"frequency_cm-1": 359, "symmetry": "A′ (⊥ b)", "relative_intensity": 7, "raman_active": true, "kinetic_energy": "O 75%, Ge 16%"}, {"frequency_cm-1": 389, "symmetry": "A″ (∥ b)", "relative_intensity": 11, "raman_active": true, "kinetic_energy": "O 80%"}, {"frequency_cm-1": 403, "symmetry": "A′ (⊥ b)", "relative_intensity": 15, "raman_active": true, "kinetic_energy": "O 94%"}, {"frequency_cm-1": 439, "symmetry": "A″ (∥ b)", "relative_intensity": 24, "raman_active": true, "kinetic_energy": "O 82%, Ge 16%"}, {"frequency_cm-1": 439, "symmetry": "A′ (⊥ b)", "relative_intensity": 40, "raman_active": true, "kinetic_energy": "O 77%"}, {"frequency_cm-1": 451, "symmetry": "A′ (⊥ b)", "relative_intensity": 26, "raman_active": true, "kinetic_energy": "O 84%"}, {"frequency_cm-1": 462, "symmetry": "A″ (∥ b)", "relative_intensity": 0, "raman_active": true, "kinetic_energy": "O 83%"}, {"frequency_cm-1": 473, "symmetry": "A′ (⊥ b)", "relative_intensity": 66, "raman_active": true, "kinetic_energy": "O 81%"}, {"frequency_cm-1": 513, "symmetry": "A″ (∥ b)", "relative_intensity": 2, "raman_active": true, "kinetic_energy": "O 87%"}, {"frequency_cm-1": 690, "symmetry": "A′ (⊥ b)", "relative_intensity": 28, "raman_active": true, "kinetic_energy": "O 83%, Ge 16%", "motion": "stretches Ge–O"}, {"frequency_cm-1": 701, "symmetry": "A″ (∥ b)", "relative_intensity": 100, "raman_active": true, "kinetic_energy": "O 83%, Ge 17%", "motion": "stretches Ge–O"}, {"frequency_cm-1": 703, "symmetry": "A′ (⊥ b)", "relative_intensity": 71, "raman_active": true, "kinetic_energy": "O 85%", "motion": "stretches Ge–O"}, {"frequency_cm-1": 711, "symmetry": "A″ (∥ b)", "relative_intensity": 2, "raman_active": true, "kinetic_energy": "O 85%, Ge 15%", "motion": "stretches Ge–O"}, {"frequency_cm-1": 713, "symmetry": "A′ (⊥ b)", "relative_intensity": 92, "raman_active": true, "kinetic_energy": "O 85%, Ge 15%", "motion": "stretches Ge–O"}, {"frequency_cm-1": 752, "symmetry": "A″ (∥ b)", "relative_intensity": 0, "raman_active": true, "kinetic_energy": "O 94%", "motion": "stretches Ge–O"}, {"frequency_cm-1": 759, "symmetry": "A′ (⊥ b)", "relative_intensity": 4, "raman_active": true, "kinetic_energy": "O 99%", "motion": "stretches Ge–O"}, {"frequency_cm-1": 771, "symmetry": "A″ (∥ b)", "relative_intensity": 6, "raman_active": true, "kinetic_energy": "O 88%", "motion": "stretches Ge–O"}]}, "ground_state": {"method": "r²SCAN+U", "program": "dft", "energy_above_hull_meV_per_atom": 0, "magnetic_order": "ferromagnetic", "kind_of_order_is_decided_in_this_method": false}, "notes_on_the_results": {"notes": ["The second strongest line, at 713 cm⁻¹, is 92% as strong as the strongest, so a small error could make them change places.", "The Born charges, as means over directions and each element's atoms, are 1.05 for Na, 2.06 for Co, 3.03 for Ge and −1.80 for O. A line's dipole needn't follow from the mean Born charges, since their principal values run from −2.65 to −1.23 for O.", "The remaining notes are on the crystal's structure and ground state.", "The magnetic order is undecided, since the lowest states are too close to rank with confidence.", "The gap depends on the order: in r²SCAN+U and on the same k-points, another state, with opposed spins and no net moment, has a gap that is 0.16 eV wider."]}, "run_times": {"this_property": ["r²SCAN+U finite-difference Γ-point phonons with their ground state (16 atoms, 72 k-points, spin-polarised): 3.5 min on one H100 GPU.", "r²SCAN+U single point with Berry-phase polarisation, 40 runs (16 atoms, 120 k-points, spin-polarised): 58 s to 2.2 min each on 16 vCPUs, summing to 58 min.", "r²SCAN+U single point with Berry-phase polarisation, 9 runs (16 atoms, 120 k-points, spin-polarised): 3.0 to 8.0 min each on 4 vCPUs, summing to 40 min.", "HSE06 single point (16 atoms, 24 k-points, spin-polarised): 3.6 min on 16 vCPUs (AMD EPYC).", "HSE06 DFPT permittivity and Born charges with their ground state (16 atoms, 24 k-points, spin-polarised): 16 min on 32 vCPUs (AMD EPYC).", "Together these used 28 vCPU-hours and 3.5 min of an H100."]}}